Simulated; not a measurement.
{"material": "amorphous La₀.₈Ti₀.₂O₁.₃₇N₀.₁₅ on 4H-SiC", "family": "amorphous insulators on GaN and silicon carbide", "design": {"channel": "4H-SiC", "host": "La", "guest": "Ti", "share": 0.2, "nitrogen": 0.1}, "what": "band alignment of amorphous La₀.₈Ti₀.₂O₁.₃₇N₀.₁₅ on 4H-SiC(0001)", "method": "The line-up is the mean of 10 stacks in r²SCAN, and the insulator's edges are the median of 6 vibrating cells in dielectric-dependent PBE0. All were quenched with the learned potential PET-MAD. The channel's edges are HSE06's, with spin–orbit coupling. The code is our DFT code, but for the channel's lattice and spin–orbit shift and the permittivity, which are VASP's. The interfaces are abrupt, with no interlayer. A stack has a gap if r²SCAN gives it over 0.3 eV at its one k-point. The others are averaged in, and the barriers are unsound if they are the majority. The optical permittivity is from r²SCAN in VASP.", "check_against_measurements": {"summary": "Barriers for holes were compared with 18 photoemission values from three groups, mostly of simple oxides on GaN. A change of insulator within one group's values was 0.63 eV off, against 1.03 eV for predicting no change, but among the metal oxides alone it was hardly better than predicting no change. Barriers for electrons failed the same check (1.6 eV off, no better than no change), and oxynitrides, the interface's own dipole and the other properties are unchecked.", "properties": {"barrier for holes": {"bar": "missed, with an error in a change of 0.63 eV, where 0.5 was allowed and predicting no change gives 1.03", "least_change_taken_as_resolved": "0.65 eV"}}, "failed": {"barrier for electrons": "an error in a change of 1.63 eV, against a bar of 0.50 and 1.60 for predicting no change"}}, "known_limit": "Against 12 measured cases on GaN and SiC, ten of this method's conduction edges were within about 0.8 eV, as often high as low. MgO's was about 3 eV too low, and that of an oxide of Al and Ti 1.5 eV too high. So a change in the barrier for electrons between insulators was no better than predicting none.", "caveats": ["By our own rule, a cell is partly crystallised if its cations' strongest Bragg peak is over half a perfect crystal's. Glassy ones have 0.15 to 0.4 of it, and some lie between.", "The hybrid's gaps of these glasses can miss those of real films by about 2 eV either way. Silica's is 9.9 eV against a measured 8.9 (Afanas'ev and Stesmans, 2000), and MgO's barriers on GaN are 2.3 eV for holes and 0.1 for electrons, against a measured 1.2 and 2.8 (Supardan and colleagues, 2019)."], "percent_of_stacks_with_a_gap": 100.0, "channel_gap_ev": 3.137, "values": {"electron_barrier_ev": 0.059, "hole_barrier_ev": 1.188, "insulator_gap_ev": 4.384, "density_g_cm3": 5.546, "optical_permittivity": 4.356}, "standard_errors_of_sampling": {"electron_barrier_ev": 0.142, "hole_barrier_ev": 0.178, "insulator_gap_ev": 0.162, "density_g_cm3": 0.053, "optical_permittivity": 0.074}, "partly_crystallised_but_counted_with_the_rest": {"stacks": "3 of 10", "cells_of_the_glass": "0 of 6"}, "definitions": "The barrier for holes is the channel's valence edge less the insulator's, and that for electrons is the insulator's conduction edge less the channel's. By our own rule, the glass's valence edge passes over one filled level for every 20 anions, which in oxides usually puts it 0.2 to 0.7 eV under the highest, and with nitrogen can put it further. Its conduction edge passes over up to as many empty levels that are spread over fewer than ten atoms.", "run_times": ["r²SCAN and HSE06 on the channel's crystal in our DFT code (8 atoms): 8 s on 16 vCPUs (Intel Xeon).", "melt, quench and vibrations of the glass with PET-MAD, 6 runs (101 atoms): 1,390 to 2,125 s each on 4 vCPUs (AMD EPYC).", "r²SCAN relaxation of the glass in our DFT code, 6 runs (101 atoms): 418 to 1,112 s each on 16 vCPUs (AMD EPYC, Intel Xeon).", "levels of the glass in our DFT code, once with HSE06 and twice with dielectric-dependent PBE0, 6 runs (101 atoms): 565 to 717 s each on 16 vCPUs (Intel Xeon).", "melt and quench of the insulator on the channel with PET-MAD, 10 runs (268 atoms): 666 to 2,121 s each on 16 vCPUs (AMD EPYC, Intel Xeon).", "r²SCAN relaxation of the stack in our DFT code, 10 runs (364 atoms): 307 to 1,078 s each on 16 vCPUs (Intel Xeon)."]}